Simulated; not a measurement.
{"formula": "FePd4In", "space_group": "C2/m", "property": "plasma frequency and Fermi velocity", "method": {"name": "r²SCAN", "program": "The DFT code and BoltzTraP2 26.3.1", "known_error": "In our tests on 28 metals, its plasma frequencies missed the measured ones by 13% in the median and were mostly too high, most of all in the magnets Fe and FeSn, at 1.7 and 2.6 times the measured."}, "notes": ["BoltzTraP2 interpolated the bands from 1686 irreducible k-points. The sums over the Fermi surface are at 300 K, without spin–orbit coupling. The plasma frequency is Drude's, unscreened. All electrons are taken to have one mean free path λ, which isn't calculated. Correlations that make electrons heavier are left out.", "These are the figures of the magnetic order that is given, and can change much with that order.", "The remaining notes are on the crystal's structure and ground state.", "r²SCAN puts the magnetic metals Cr, Fe and Co too low in energy beside many of their compounds, so one that has been made can seem unstable, most of all where that element is among its competing phases.", "r²SCAN can give a metal moments that are too large, or that the real one lacks, and can choose the wrong order."], "structure": {"cell": {"a": 4.711, "b": 8.596, "c": 4.686, "beta": 104.01}, "sites": [["Fe", "2a", 0, 0, 0], ["Pd", "4g", 0, 0.3352, 0], ["Pd", "4h", 0, 0.1603, 0.5], ["In", "2d", 0, 0.5, 0.5]], "relaxed_in": "r²SCAN", "starting_structure": "a calculated one from the Alexandria database"}, "values": {"plasma_frequency_eV": 5.36, "rms_fermi_velocity_1e5_m_per_s": 5.67, "resistivity_times_mean_free_path_1e-16_ohm_m2": 11.8, "lowest_plasma_frequency_eV": 4.94, "highest_plasma_frequency_eV": 5.64, "resistivity_times_mean_free_path_along_best_axis_1e-16_ohm_m2": 9.99, "resistivity_times_mean_free_path_along_worst_axis_1e-16_ohm_m2": 13.6, "spin_polarisation_of_current_percent": 56}, "ground_state": {"method": "r²SCAN", "program": "dft", "energy_above_hull_meV_per_atom": 75, "magnetic_order": "ferromagnetic"}, "notes_on_the_results": {"notes": ["The plasma frequency is 5.64 eV at 19° from a, 5.46 along b and 4.94 at 19° from the normal to the ab plane, with a root mean square of 5.36.", "The resistivity times λ is 9.99 × 10⁻¹⁶ Ω m² at 19° from a, 12.3 along b and 13.6 at 19° from the normal to the ab plane, with a harmonic mean of 11.8.", "The mean plasma frequency is 4.73 eV for the majority spin and 2.51 eV for the minority spin, which add in squares. In these sums the two spins have 0.16 and 0.36 states per eV and atom, with root-mean-square velocities of 9.05 and 3.19 × 10⁵ m/s. With one relaxation time, the current's spin polarisation is 56%, in favour of the majority spin."]}, "run_times": {"this_property": ["r²SCAN single point with band energies, 7 runs (6 atoms, 972 k-points, spin-polarised): from 20 s (bands at 256 k-points) to 30 s (bands at 562 k-points) on 16 vCPUs (AMD EPYC), summing to 3.0 min.", "BoltzTraP2, band interpolation and Boltzmann transport, 3 runs (6 atoms, 9 bands): from 21 s (256 irreducible k-points) to 29 s (1,686 irreducible k-points) on 4 vCPUs (AMD EPYC), summing to 72 s.", "Together these used 53 vCPU-minutes."]}}